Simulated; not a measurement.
{"property": "XPS core-level shifts at a defect", "host": "zinc-blende CdTe", "formula": "CdTe", "space_group": "F-43m", "defect": "P on a site of Te next to a vacancy of Te", "symbol": "P_Te–v_Te(+1)", "charge": 1, "series": ["Core-level shifts of P in zinc-blende CdTe", "Core-level shifts of the host's atoms around a guest on a site of Te next to a vacancy of Te in zinc-blende CdTe"], "method": "Every value is calculated by DFT, and not measured, in the plane-wave PAW program VASP 6.6.1. The cell has 216 sites, on a lattice from r²SCAN in our DFT code, with one mean-value k-point, a cutoff of 320 eV and the PAW files Cd, P_GW and Te_GW. The start is the lowest state of this charge in an earlier search of many sites, shapes and spins, in r²SCAN and HSE06. Its relaxation is in the meta-GGA r²SCAN, as a closed shell. That state's bonds, charges and core levels are used to choose at most three atoms, within 5.5 Å of the defect. On that structure, r²SCAN, the screened hybrid HSE06 and the GGA PBEsol give each one's binding energy as the difference of two total energies (ΔSCF), without and with a whole core hole. Its electron leaves the cell, the valence electrons relax, and the atoms and the other core electrons are held. The hole has no spin, and there is no spin–orbit coupling. Such an energy holds a constant of the PAW file, so only its shift is given, from a reference in the same supercell. Our own code aligns each cell with the perfect one by its far atoms' core levels, and takes out the potential of a charged defect's images, as Kumagai and Oba's point charges (Phys. Rev. B 89, 195205) in the crystal's calculated static permittivity. Bader charges are from critic2, with the smooth valence density summed in the whole density's basins, so they can differ from all-electron ones. The warm-ups start from neutral atoms' density, which in a charged cell draws a harmless warning from VASP's mixer (BRMIX).", "definitions": "A positive shift is to a higher binding energy. It's that between two peaks of one sample, with one Fermi level, in the limit of few defects. A defect that moves the Fermi level also moves all the peaks together, which isn't counted. A charged defect's own potential is counted, with no screening by free carriers or by a nearby defect of the other sign. The initial-state part is from the Kohn–Sham core level in the ground state, and the screening part is the rest, which is negative where the electrons screen the hole better than at the reference. The final state is the one that an SCF with a closed shell reached, and there are no satellites, widths or intensities. Few atoms lie beside a dilute defect, so a shift doesn't show that its peak could be seen. A small v is a vacancy.", "lab_check": "This method missed its lab check, whose mark was a mean miss of 25%. On 36 shifts of a host's atom with one or two known bonds changed, r²SCAN's mean miss was 0.63 eV, or 56% of the measured shifts' mean size (59% in HSE06 and 52% in PBEsol). Of the 34 that were measured at 0.3 eV or more, it gave 33 the right sign and 1 almost no shift, but it gave the smaller shift of Si–H in silicon the wrong sign. All are lines of O, C, Si, Ge or As, so no metal's line was checked, and none was measured at a lone defect in a bulk crystal. They are of the same bond at a surface, at an interface or in a film, where its strain, screening and charge differ. Our shift was too large in 13 of the 14 where our defect was charged (mostly O–H), and too small in 15 of the 22 where it was neutral. On 6 shifts between two forms of a guest, mostly in heavily doped or implanted samples, r²SCAN's mean miss was 2.55 eV (89%), with every sign right. Most of that miss is from two shifts in SiO₂ between forms of opposite charge, which it made about 2.5 times too large.", "known_error": "In our tests in r²SCAN, a cell about twice as large moved 35 shifts at 16 charged defects by a mean 0.02 eV (1.5% of their mean size) and at most 0.08, and 12 shifts at 6 neutral ones by a mean 0.04 eV (6%) and at most 0.15, at a deep defect in silicon. A cutoff of 600 eV with harder PAW files for the light elements moved 20 shifts by a mean 0.01 eV (0.7%). Like atoms' core levels in the perfect cells differ by up to 0.04 eV, and mostly by under 0.01, so a shift of under 0.1 eV means little. Searching 61 defects again, with three times the random moves, found a lower state at 7 of their 183 stable charges (4%).", "notes": ["In our tests on a few gas molecules, the frozen core of this PAW file for P made P 2p shifts about 8% larger than all-electron ΔSCF's in PySCF."], "lines": [{"line": "P 2p", "atom": "P1", "which": "the defect's own P", "neighbours_in_r²SCAN": "4 Cd at 2.46 to 2.54 Å", "Bader_charge_in_r²SCAN_e": -0.77, "against": "the line of P_Te(-1) in the same crystal", "shift_eV": {"r²SCAN": 0.59, "HSE06": 0.6, "PBEsol": 0.55}, "agreement_between_methods": "The three methods agree on the sign. They span 0.05 eV, or 9% of their mean size.", "parts_in_r²SCAN_eV": {"initial_state": 0.58, "screening": 0.01}, "alignment_and_images_included_in_r²SCAN_eV": 0.32, "reference_sites_in_r²SCAN": [{"neighbours": "4 Cd at 2.51 Å", "Bader_charge_e": -0.78}]}, {"line": "Cd 3d", "atom": "Cd2", "which": "the Cd whose bonds the defect changes most, or one of several such, which is on or near a site of its own, 2.5 Å from the nearest part of the defect", "neighbours_in_r²SCAN": "1 P at 2.46 Å and 2 Te at 2.82 Å", "Bader_charge_in_r²SCAN_e": 0.56, "against": "the line of Cd in the perfect crystal", "shift_eV": {"r²SCAN": 0.31, "HSE06": 0.33, "PBEsol": 0.32}, "agreement_between_methods": "The three methods agree on the sign. They span 0.02 eV, or 6% of their mean size.", "parts_in_r²SCAN_eV": {"initial_state": 0.28, "screening": 0.03}, "alignment_and_images_included_in_r²SCAN_eV": 0.12, "reference_sites_in_r²SCAN": [{"neighbours": "4 Te at 2.84 Å", "Bader_charge_e": 0.6}]}, {"line": "Te 3d", "atom": "Te20", "which": "of the Te at and around the defect, the one with the largest initial-state shift, which is on or near a site of its own, 4.7 Å from the nearest part of the defect", "neighbours_in_r²SCAN": "4 Cd at 2.76 to 2.88 Å", "Bader_charge_in_r²SCAN_e": -0.59, "against": "the line of Te in the perfect crystal", "shift_eV": {"r²SCAN": 0.42, "HSE06": 0.43, "PBEsol": 0.38}, "agreement_between_methods": "The three methods agree on the sign. They span 0.05 eV, or 12% of their mean size.", "parts_in_r²SCAN_eV": {"initial_state": 0.41, "screening": 0.01}, "alignment_and_images_included_in_r²SCAN_eV": 0.1, "reference_sites_in_r²SCAN": [{"neighbours": "4 Cd at 2.84 Å", "Bader_charge_e": -0.6}]}], "structure_in_r²SCAN": {"shape": "One P lies on a 4-fold site of Te, with 4 Cd at 2.46 to 2.54 Å. A 4-fold site of Te is empty, 4.71 Å from the P.", "largest_force_eV_per_Å": 0.03, "triplet_above_the_closed_shell_at_this_structure_and_k_point_eV": 1.64, "nearest_and_most_shifted_atoms": {"columns": "atom, x, y and z (Å from the defect's middle), Bader charge (e), and initial-state shift (eV; Cd 3d, P 2p and Te 3d) from its own site in the perfect crystal, or for one of the defect's own atoms from its reference", "rows": ["P1 1.666 -0.015 -1.665 -0.77 +0.58", "Cd2 0.510 1.823 -0.509 +0.56 +0.28", "Cd3 0.172 -1.392 -3.145 +0.61 -0.04", "Cd4 3.146 -1.393 -0.172 +0.61 -0.04", "Cd5 3.131 1.445 -3.132 +0.60 -0.12", "Cd6 -3.687 -2.044 -0.403 +0.56 +0.64", "Cd7 0.404 -2.046 3.687 +0.56 +0.64", "Cd8 -3.721 2.075 3.719 +0.57 +0.69", "Te9 4.857 -3.224 -1.593 -0.60 +0.06", "Te10 1.592 -3.224 -4.857 -0.60 +0.06", "Te11 4.884 0.020 -4.884 -0.59 +0.03", "Te12 1.647 3.250 -4.849 -0.60 +0.06", "Te13 4.850 3.251 -1.647 -0.60 +0.05", "Te14 -1.571 -3.247 -1.680 -0.58 +0.29", "Te15 1.682 -3.249 1.570 -0.58 +0.29", "Te16 4.891 -0.007 1.621 -0.59 +0.12", "Te17 -4.973 -3.294 1.703 -0.59 +0.40", "Te18 -1.703 -3.295 4.974 -0.59 +0.40", "Te19 -1.614 3.333 4.978 -0.58 +0.40", "Te20 -4.982 -0.031 4.982 -0.59 +0.41", "Te21 -4.980 3.334 1.613 -0.59 +0.39"]}, "references": {"P_Te(-1)": "One P lies on a 4-fold site of Te, with 4 Cd at 2.51 Å."}, "primitive_cell_Å": ["3.2787 -3.2787 0.0000", "-3.2787 0.0000 -3.2787", "3.2787 3.2787 0.0000"], "supercell_matrix": [[-3, -6, -3], [-3, 0, 3], [-3, 0, -3]], "nearest_image_Å": 19.7}, "run_times": ["r²SCAN relaxation in VASP, with core levels and a triplet's single point, 2 runs (215 to 216 atoms): 2,159 to 3,114 s each on 16 vCPUs (Intel Xeon).", "r²SCAN relaxation of the perfect cell in VASP, with core levels (216 atoms): 1,719 s on 16 vCPUs (AMD EPYC).", "r²SCAN single point in VASP, and its Bader charges in critic2, 3 runs (215 to 216 atoms): 1,421 to 2,111 s each on 16 vCPUs (AMD EPYC).", "r²SCAN single points without a core hole and with each, in VASP, from a semilocal warm-up, 4 runs (215 to 216 atoms): 1,586 to 6,461 s each on 16 vCPUs (AMD EPYC, Intel Xeon).", "HSE06 single point without a core hole, in VASP, from a semilocal warm-up, 3 runs (215 to 216 atoms): 5,432 to 9,736 s each on 16 vCPUs (AMD EPYC, Intel Xeon).", "HSE06 single point with a core hole, in VASP, from a semilocal warm-up, 6 runs (215 to 216 atoms): 4,794 to 8,454 s each on 16 vCPUs (AMD EPYC, Intel Xeon).", "PBEsol single points without a core hole and with each, in VASP, from a semilocal warm-up, 4 runs (215 to 216 atoms): 1,318 to 3,791 s each on 16 vCPUs (AMD EPYC, Intel Xeon).", "PBEsol single point without a core hole, in VASP, from a semilocal warm-up (216 atoms): 646 s on 16 vCPUs (Intel Xeon)."]}